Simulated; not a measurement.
{"formula": "Mg13Al14", "space_group": "Im-3m", "property": "surface energy and work function", "of": {"face": "(3 1 0)", "termination": "Al, with 2 Al (out of MgAl3) at 0.73 Å, Mg at 0.90 Å, Mg2Al2 at 1.82 Å, MgAl (out of MgAl3) at 1.92 Å and 2 Mg at 2.82 Å beneath it as cut"}, "method": {"name": "r²SCAN on a slab", "program": "dft", "known_error": "In our r²SCAN tests, work functions were 0.2 eV too low on average and up to 0.7 (37 faces of 16 crystals), and five elements' mean surface energies within 21% of measurement; compounds' are untested."}, "notes": ["The surface stress is rough: in our test on one face of a metal, it went from 0.8 to 1.9 N/m with the mesh and the thickness.", "The cut isn't flat, but goes round some atoms.", "The cut breaks 32.3 Mg–Al (2.99 to 3.33 Å), 9.9 Mg–Mg (2.92 to 3.18 Å) and 3.7 Al–Al (2.77 Å) bonds per nm², for the two new faces together.", "The slab is bare and stoichiometric. A learned potential (PET-OMat) chose its cut and starting positions, from which r²SCAN relaxed it, with its middle held. A reconstruction may have been missed, and no other thickness was tried.", "The remaining notes are on the crystal's structure and ground state.", "A real form can lie above another if it is made at high pressure or temperature. DFT can also misrank two forms, as r²SCAN puts rutile above anatase, and hcp Co above bcc."], "caution": "Some of these results are doubtful; see the notes after them.", "values": {"surface_energy_J_per_m2": 0.86, "work_function_eV": 3.87, "tensile_surface_stress_averaged_over_directions_N_per_m": 0.8, "outer_atoms_move_out_from_slab_middle_A": {"Al": -0.36}}, "structure": {"cell": {"a": 10.09}, "sites": [["Mg", "2a", 0, 0, 0], ["Mg", "24h", 0, 0.3425, 0.3425], ["Al", "12e", 0.3037, 0, 0], ["Al", "16f", 0.1709, 0.1709, 0.1709]], "relaxed_in": "r²SCAN", "starting_structure": "a calculated one from the Materials Project", "slab": {"atoms": 108, "thickness_A": 12.8, "surface_cell": {"a": 10.09, "b": 16.73, "gamma": 107.5}}}, "ground_state": {"method": "r²SCAN", "program": "dft", "energy_above_hull_meV_per_atom": 101, "magnetic_order": "none"}, "notes_on_the_results": {"notes": ["Relaxed in a learned potential, the crystal itself gains a little by distorting, which may have lowered this surface energy by up to 0.05 J/m².", "Another cut of this face gives 0.78 J/m².", "The remaining notes are on the crystal's structure and ground state.", "Another structure of this formula, one built by analogy with a form of Ca₁₃Al₁₄, in space group C2/m, lies 46 meV per atom below the crystal."]}, "run_times": {"this_property": ["The learned potential PET-OMat, first guess at the structure, which DFT may not use (27 atoms): 13 s on 4 vCPUs (AMD EPYC).", "The learned potential PET-OMat, screening and relaxations of candidate slabs, 5 runs: from 1.9 min (at most 112 atoms, 1 face) to 5.8 min (at most 112 atoms, 6 faces) on 16 vCPUs, summing to 15 min.", "r²SCAN relaxation in a fixed cell, 6 runs (cell with vacuum): from 42 s (81 atoms, 16 k-points, 4 steps) to 2.9 min (108 atoms, 16 k-points, 6 steps) on 16 vCPUs (AMD EPYC), summing to 9.6 min.", "r²SCAN single point, 9 runs: from 32 s (27 atoms, 468 k-points) to 3.5 min (108 atoms, 36 k-points, cell with vacuum) on 16 vCPUs (AMD EPYC), summing to 13 min.", "Together these used 10 vCPU-hours.", "These runs were for 6 cuts of its faces together."]}}